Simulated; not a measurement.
{"formula": "Rb3KRu2O8", "space_group": "P-3m1", "property": "a calculation that gave no result", "of": {"calculation": "magnetocrystalline anisotropy", "settings": {"functional": "r2SCAN", "self-consistent": false}}, "method": {"name": "magnetocrystalline anisotropy, for the crystal as relaxed in r²SCAN", "program": "dft"}, "notes": ["The remaining notes are on the crystal's structure and ground state.", "r²SCAN can choose the wrong magnetic order, or give one to a crystal that really has none."], "caution": "The crystal's structure or ground state is in some doubt; see the notes after the results.", "structure": {"cell": {"a": 6.249, "c": 8.082}, "sites": [["Rb", "1a", 0, 0, 0], ["Rb", "2d", "1/3", "2/3", 0.3466], ["K", "1b", 0, 0, 0.5], ["Ru", "2d", "1/3", "2/3", 0.7971], ["O", "2d", "1/3", "2/3", 0.0129], ["O", "6i", 0.1823, 0.8177, 0.7102]], "relaxed_in": "r²SCAN", "starting_structure": "a calculated one from the Alexandria database"}, "ground_state": {"method": "r²SCAN", "program": "dft", "energy_above_hull_meV_per_atom": 8, "magnetic_order": "antiferromagnetic"}, "notes_on_the_results": {"notes": ["The anisotropy is not settled, since second variation couldn't be solved, and self-consistent runs alone aren't made for an order of so low a symmetry. The finest k-mesh has 30 points, with a smearing of 0.05 eV.", "The remaining notes are on the crystal's structure and ground state.", "Without a U, the gap in r²SCAN of a compound with moments on an open d shell can be several times too narrow.", "The ground state leaves out spin–orbit coupling, which is strong on Ru, and can change or remove the moments, and with them the order and any gap."]}, "run_times": {"this_calculation": ["r²SCAN single point with force-theorem magnetic anisotropy, stopped by an error (28 atoms, 30 k-points, spin-polarised): 95 s on 16 vCPUs (Intel Xeon).", "r²SCAN single point (28 atoms, 30 k-points, spin-polarised): 59 s on 16 vCPUs (Intel Xeon).", "pymatgen, Ewald sums of magnetic dipoles: 1 s on 4 vCPUs (AMD EPYC).", "Together these used 41 vCPU-minutes."]}}